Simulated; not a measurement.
{"formula": "CuInTe2", "space_group": "I-42d", "property": "the band gap in LAK, TASK, mTASK or HLE17, semilocal stand-ins for a hybrid", "method": {"name": "a meta-GGA made for gaps, starting from the crystal as relaxed in r²SCAN+rVV10", "program": "VASP 6.6.1", "settings": {"functional": "HLE17"}, "run_in": "HLE17", "in_general": "Each meta-GGA is self-consistent on the ground state's structure and magnetic order, without spin–orbit coupling. In our tests against measured gaps, mean errors for s–p semiconductors and wide-gap insulators were: TASK +0.1 and −0.5 eV, mTASK +0.4 and +0.5, LAK −0.2 and −2.4, HLE17 −0.3 and −1.7, and r²SCAN −0.6 and −2.5. All were low for oxides with empty d shells, and TASK averaged −0.7 in oxides and fluorides. VASP gives the levels, and our own scripts find the band edges. Any check in GPAW calls Libxc through a wrapper of our own for LAK and HLE17, and makes some of its PAW files afresh.", "caveats": ["HLE17's authors scaled its exchange and correlation empirically, partly to match semiconductors' measured band gaps, and this crystal may have been among those used."]}, "structure": {"cell": {"a": 6.199, "c": 12.415}, "sites": [["Cu", "4a", 0, 0, 0], ["In", "4b", 0, 0, 0.5], ["Te", "8d", 0.2156, 0.25, 0.125]], "relaxed_in": "r²SCAN+rVV10", "starting_structure": "a measured one from the Crystallography Open Database"}, "values": {"band_gap_in_HLE17_in_eV": 0.54, "excess_of_the_least_direct_gap_over_the_band_gap_in_HLE17_in_eV": 0}, "notes_on_the_results": {"notes": ["Band gap in HLE17, by VASP, on the structure that r²SCAN+rVV10 gave: 0.54 eV, direct, at Γ.", "Band gap in r²SCAN+rVV10 itself, by our DFT code in the ground state: 0.46 eV, direct, at Γ."]}, "run_times": {"this_calculation": ["VASP, HLE17 ground state and band-edge search (8 atoms, 75 k-points): 6.2 min on 16 vCPUs (AMD EPYC)."]}}